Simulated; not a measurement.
{"formula": "Ni3P2Se8", "space_group": "P-3m1", "property": "spin–orbit splittings at the band edges", "method": {"name": "r²SCAN with spin–orbit coupling", "program": "dft", "known_error": "In our tests on 11 semiconductors with no atom heavier than tellurium, r²SCAN's split-off energies were typically 5% under the measured ones (in Carrier and Wei, arXiv:cond-mat/0403409), while its gaps are usually too narrow, and its spin splittings have had only one test against measurement (Sakano et al., arXiv:1205.3005)."}, "notes": ["The bands, and so the gap, were made self-consistent with spin–orbit coupling, with no atom moved.", "The crystal has an inversion, which with time reversal keeps every level twofold, so no band's spins are split.", "Coordinates of k are in the reciprocal axes of the conventional cell."], "caution": "The crystal's structure or ground state is in some doubt; see the notes after the results.", "values": {"r²SCAN_gap_without_the_coupling_eV": 0.57, "r²SCAN_gap_with_the_coupling_eV": 0.51, "valence_top_at": "A", "conduction_bottom_at": "near k = (0, 0, 0.25)", "valence_spin_splitting_meV": 0, "valence_spin_splitting_coefficient_α_eV_Å": 0, "conduction_spin_splitting_meV": 0, "conduction_spin_splitting_coefficient_α_eV_Å": 0}, "structure": {"cell": {"a": 7.163, "c": 6.929}, "sites": [["Ni", "3e", 0.5, 0, 0], ["P", "2d", "1/3", "2/3", 0.3543], ["Se", "2d", "1/3", "2/3", 0.6555], ["Se", "6i", 0.179, 0.821, 0.1753]], "relaxed_in": "r²SCAN+rVV10", "starting_structure": "a calculated one from the Open Quantum Materials Database"}, "ground_state": {"method": "r²SCAN+rVV10", "program": "dft", "energy_above_hull_meV_per_atom": 121, "magnetic_order": "none"}, "notes_on_the_results": {"notes": ["Without the coupling, neither edge is a threefold level that lies clear of the other bands, so no split-off energy is given.", "The remaining notes are on the crystal's structure and ground state.", "At its size, the gap in r²SCAN+rVV10 is typically 20 to 40% too narrow, by our tests, and can be under half the real one."]}, "run_times": {"this_property": ["r²SCAN single point, 2 runs (13 atoms): 9 s (48 k-points) and 14 s (144 k-points) on 4 vCPUs (AMD EPYC).", "r²SCAN single point with band energies (13 atoms, 5×5×5 k-mesh, bands at 75 k-points): 11 s on 16 vCPUs (AMD EPYC).", "r²SCAN single point with band energies (13 atoms, 5×5×5 k-mesh, bands at 18 k-points): 14 s on 4 vCPUs (AMD EPYC).", "r²SCAN+SOC single point with band energies (13 atoms, 4×4×4 k-mesh, with a search for the band edges over many further k-points): 16 s on 16 vCPUs (AMD EPYC).", "Together these used 9.7 vCPU-minutes."]}}